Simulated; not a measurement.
{"fragment": "CH2NCH", "formula": "C2H3N", "face": "η₂-CuAl(001)", "about": "Part of a network of reactions for the thermal atomic layer deposition of CuAl on itself. The slab was cut from the crystal at rev-vdW-DF2's lattice (a = 12.064, b = 4.085, c = 6.914 Å), and is 11.3 Å thick, with its lowest 70% of atoms held and Al and Cu outermost. That cell is monoclinic, with β = 124.9°. In rev-vdW-DF2 it had the lowest surface energy of 43 endings of 6 low-index faces that aren't polar, each in its smallest cell, at chemical potentials midway between those of the film's equilibria with its two neighbouring solids. In rev-vdW-DF2's tests of this slab with Cl, CO and an adatom, a finer k-mesh than the energies' moved an energy of adsorption by up to 0.02 eV (1.6%), a wider cell (where the site was the same) by 0.01 eV (1.1%), and more held layers by 0.05 eV (3.6%), where the percentages are of those energies' mean size. The film is taken to be this form of the crystal, though it may grow in another, or be amorphous.", "method": "Plane-wave PAW DFT. rev-vdW-DF2 made the structures and vibrations, from starts that learned potentials proposed, and r²SCAN+rVV10, optB88-vdW and RPBE are single points on those structures. optB88-vdW is close kin to rev-vdW-DF2, so their agreement shows little, and RPBE has no dispersion, so it binds large fragments too weakly. A star marks what is adsorbed. Each fragment is alone in its cell on a clean face, where a film that grows is crowded and rough. Energies are electronic, with no zero-point energy unless they say so. The slab is Al60Cu55, with its lowest 80 atoms held, in a cell of 1.23 nm² by 27.5 Å, with a dipole correction. Its k-mesh is 2×2 shifted for structures and 3×3 shifted for energies, which are extrapolated from a Gaussian smearing of 0.2 eV. Each energy had a search for lower electronic states. rev-vdW-DF2's also tested for a magnet, and the other methods have spin only where it found one. Free molecules and solids were relaxed in rev-vdW-DF2 too, in cells and meshes of their own, and each method has one cutoff for them and the slab. Atoms count as bonded within 1.22 times the sum of their covalent radii plus 0.1 Å, and hollows of different stacking aren't told apart. Wavenumbers are with the slab held still, so by the reduced mass the stretch of a bond to one of its atoms is too low, by up to about half where that atom is much the lighter.", "search": "The learned potential PET-MAD relaxed 112 starts, which were made by docking it at random sites. It then tried 64 changes to the lowest. Another learned potential relaxed 144 more starts. DFT relaxed 4 of the proposed structures.", "known_errors": ["Against 9 binding energies of H, O and small molecules on Ru, Rh and Ir, derived from measurements, the mean absolute error was 0.33 eV (29% of the mean size) in rev-vdW-DF2, 0.49 (43%) in r²SCAN+rVV10, 0.33 (29%) in optB88-vdW and 0.29 (25%) in RPBE. In rev-vdW-DF2, all of them were too strong. RPBE's error is mostly that of NH₃ and two alkanes, which it binds too weakly or not at all. In rev-vdW-DF2, 7 differences between them of over 0.2 eV (0.61 on average) were 25% off, and 100% had the right sign. So rev-vdW-DF2 missed our pass mark (0.2 eV and 25%, with differences under 50% off and 85% right in sign). Trends between faces are barely tested. No measured case had a halogen, a precursor or a large ligand, or was on Mo or a compound.", "A random 75 early fragments were searched again, about three times as hard and from another seed. In rev-vdW-DF2 that found a state over 0.1 eV lower (3% of a mean formation energy) in 6 of them, by at most 0.8 eV. The larger ones among them had had about 50 to 65 starts on PET-MAD, where later ones have 112."], "first_starts_that_became_something_else_on_PET-MAD": {"CH2NC* + H*": 1}, "formation_energy_eV": {"reaction": "2 CH4(g) + NH3(g) → CH2NCH* + 4 H2(g)", "rev-vdW-DF2": 2.19, "r²SCAN+rVV10": 2.66, "optB88-vdW": 1.99, "RPBE": 3.15, "range": "1.16 eV, 46% of their mean size (0.67 eV without RPBE)", "signs": "agree"}, "in_rev-vdW-DF2": {"bonded": "C to 1 Al (×2); N to 1 Al", "bonds_to_the_slab_Å": {"C1–Al(s)": [2.0], "N3–Al(s)": [1.98], "C4–Al(s)": [2.12]}, "own_bonds_Å": {"C1–H2": 1.11, "C1–N3": 1.33, "N3–C4": 1.44, "C4–H5": 1.1, "C4–H6": 1.1}, "bader_charge_e": -1.67, "bader_charges_e": {"C1": -0.1, "H2": 0.01, "N3": -1.38, "C4": -0.21, "H5": 0.01, "H6": 0.0}, "work_function_eV": {"clean": 4.09, "with_it": 4.1}, "largest_move_of_a_slab_atom_Å": 0.44, "poses_and_their_eV_above_it_on_the_structures_mesh": [["C to 1 Al (×2); N to 1 Al", 0.0], ["C to 2 Al; N to 1 Al", 0.44], ["C to 1 Cu; N to 1 Al; C to 1 Al", 0.54]], "structure_Å": "C1 0.00 0.00 1.77; H2 -0.22 -0.75 2.56; N3 1.29 0.23 1.61; C4 2.24 -0.77 2.03; H5 1.88 -1.34 2.89; H6 3.24 -0.35 2.22; Al(s) -1.26 0.09 0.22; Al(s) 1.89 1.41 0.14; Al(s) 2.24 -1.99 0.30"}, "run_times": ["a search for a fragment's poses with the learned potential PET-MAD (121 atoms): 492 s on 16 vCPUs (Intel Xeon).", "relaxations with a learned potential, and not DFT (121 atoms): 16 s on one shared H100.", "rev-vdW-DF2 relaxation of a slab, 5 runs (115 to 121 atoms): 108 to 296 s each on 16 vCPUs (AMD EPYC, Intel Xeon).", "rev-vdW-DF2 single point on a slab, with a search for lower electronic states, 3 runs (115 to 121 atoms): 61 to 696 s each on 16 vCPUs (AMD EPYC, Intel Xeon).", "r²SCAN+rVV10 single point on a slab, with a search for lower electronic states, 2 runs (115 to 121 atoms): 171 to 318 s each on 16 vCPUs (AMD EPYC, Intel Xeon).", "optB88-vdW single point on a slab, with a search for lower electronic states, 2 runs (115 to 121 atoms): 72 to 266 s each on 16 vCPUs (AMD EPYC, Intel Xeon).", "RPBE single point on a slab, with a search for lower electronic states, 2 runs (115 to 121 atoms): 43 to 65 s each on 16 vCPUs (AMD EPYC, Intel Xeon).", "rev-vdW-DF2 force constants of an adsorbate by finite differences in the DFT code (121 atoms): 1,239 s on 16 vCPUs (Intel Xeon)."]}